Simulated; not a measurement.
{"formula": "MgCrF6", "space_group": "P312", "property": "orbital make-up of the electronic states", "method": {"name": "r²SCAN+U (U = 1 eV on Cr), with Löwdin's projections of the states", "program": "our DFT code", "known_error": "In our tests on eleven compounds of Cr to Ni, VASP's U, which acts on other orbitals than our DFT code's, gave the d states 1 to 9 points more of the valence edge, in one made the lowest empty state another band's, and moved the d states' centre up by up to 0.4 eV and the anion's p down by up to 0.6 in the five where those were compared, while another choice of orbitals often changes a share by 10 to 60% of itself."}, "notes": ["Our DFT code projects the states on free atoms' orbitals, made orthogonal by Löwdin's method, and our own script averages over energy, so counts and shares are approximate.", "A shell's centre is the mean energy of the middle 80% of its filled states, over all its element's atoms, and its marks are the means around their 10% and 90% points. Its count includes its share of the bonds, so a formally empty shell has one too.", "What a shell has below the lowest energy that is counted, as in the 2s bands of N, O and F, is left out, so its count can be short.", "Energies are from the valence-band top, and states are counted down to −12 eV. A shell may have gaps between its marks, so its centre is a mean and needn't be a level. Weight in a distant band can pull a mark far out, and the centre too.", "The U lowers the filled states of the shell that it acts on and raises the empty ones, so these figures depend on its size.", "The shares of the highest filled and the lowest empty state are means over any states that are degenerate with them. Those within 0.3 eV can differ, since a flatter band nearby can outweigh that state.", "The rest of the states lies in shells that aren't named, such as most elements' outer s, or in no orbital, as between the atoms. Most metals' empty p shells aren't projected on, so their neighbours' counts and shares take in part of that weight.", "The remaining notes are on the crystal's structure and ground state.", "In our tests on five chlorides and bromides, the gap in r²SCAN with a U was up to 1.5 eV too narrow. We have tested no fluoride, whose gap may be several eV too narrow.", "r²SCAN+U can choose the wrong magnetic order, or give one to a crystal that really has none."], "caution": "The crystal's structure or ground state is in some doubt; see the notes after the results.", "structure": {"cell": {"a": 4.783, "c": 4.504}, "sites": [["Mg", "1a", 0, 0, 0], ["Cr", "1d", "1/3", "2/3", 0.5], ["F", "6l", 0.0294, 0.352, 0.2614]], "relaxed_in": "r²SCAN+U (U = 1 eV on Cr)", "starting_structure": "a calculated one from the Alexandria database"}, "values": {"filled_shells": {"Cr 3d": {"electrons_per_atom": 3.6, "centre_eV": -3.31, "lower_mark_eV": -5.3, "upper_mark_eV": -0.1}, "F 2p": {"electrons_per_atom": 5.6, "centre_eV": -3.07, "lower_mark_eV": -5.0, "upper_mark_eV": -1.7}}, "shares_within_0.3_eV_of_the_valence_band_top_percent": {"Cr 3d": 53, "F 2p": 43, "the rest": 4}, "shares_within_0.3_eV_of_the_conduction_band_bottom_percent": {"Cr 3d": 68, "F 2p": 27, "the rest": 4}, "shares_of_the_highest_filled_state_percent": {"Cr 3d": 51, "F 2p": 46, "the rest": 3}, "shares_of_the_lowest_empty_state_percent": {"Cr 3d": 70, "F 2p": 25, "the rest": 6}}, "ground_state": {"method": "r²SCAN+U", "program": "our DFT code", "energy_above_hull_meV_per_atom": 21, "magnetic_order": "antiferromagnetic", "kind_of_order_is_decided_in_this_method": false}, "notes_on_the_results": {"notes": ["The remaining notes are on the crystal's structure and ground state.", "The crystal lies 21 meV per atom above another structure of this formula, a measured one (COD 1525281) in space group R-3.", "The magnetic order is undecided, since the lowest states are too close to rank with confidence.", "The gap depends on the order: in r²SCAN+U and on the same k-points, another state, with a net moment of 2.0 μB per formula unit, has a gap that is 0.18 eV narrower.", "The electrons with a U may settle in several states, and this is the lowest that a search found in this cell."]}, "run_times": {"this_property": ["Our DFT code, r²SCAN+U single point with density of states (16 atoms, 108 k-points, 1,176-point k-mesh for the density of states, spin-polarised): 65 s on 16 vCPUs (Intel Xeon)."]}}